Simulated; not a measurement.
{"formula": "In0.1Sc0.9TaO4", "space_group": "P2/c", "property": "random alloy", "of": {"alloy": "In1-xScxTaO4", "x": 0.9}, "method": {"name": "r²SCAN on a special quasirandom cell of 120 atoms, at 0 K and without the entropy of mixing; the gap is HSE06's without spin–orbit coupling, self-consistent on one k-point, plus what a dense mesh adds in the end members, and with degenerate band edges averaged", "program": "Our DFT code, and icet 4.0 for the arrangement"}, "notes": ["A point with no name holds a band edge of an end member, and in the alloy may lie on a valley's slope.", "The gap with spin–orbit coupling is HSE06's, less the 0.02 eV that the coupling takes from the end members' gaps in r²SCAN, in proportion.", "In our tests two codes' mixing energies differed by up to 1.3 meV per atom, which here would be 0.09 eV in the interaction parameter.", "The cell holds only 2 In atoms, so it is a rough stand-in for a random alloy, above all for the bowing.", "The distances are means over each shared site's 6 nearest atoms.", "Coordinates of k are in the reciprocal axes of the conventional cell."], "structure": {"cell": {"a": 4.811, "b": 5.701, "c": 5.117, "beta": 91.41}, "sites": [[{"In": 0.1, "Sc": 0.9}, "2e", 0, 0.1772, 0.25], ["Ta", "2f", 0.5, 0.6774, 0.25], ["O", "4g", 0.2363, 0.1163, 0.595], ["O", "4g", 0.2827, 0.3936, 0.0644]], "relaxed_in": "r²SCAN", "starting_structure": "one between the relaxed InTaO4 and ScTaO4, both begun in the structure of InTaO4, which is a measured one from the Crystallography Open Database"}, "values": {"band_gap_eV": 5.79, "band_gap_with_spin_orbit_eV": 5.77, "gap_type": "direct", "valence_top_at": "Γ", "conduction_bottom_at": "Γ", "gaps_to_the_conduction_edge_at_other_points_eV": {"near k = (0.13, 0, 0.45)": 5.86, "near k = (0.12, 0, −0.36)": 5.87, "near k = (0.36, 0, 0.39)": 5.89, "near k = (0.05, 0.5, −0.34)": 5.93, "near k = (0.33, 0, −0.26)": 6.13, "zone-boundary point k = (0, 0.5, 0)": 6.14, "near k = (0.27, 0.5, −0.36)": 6.16}, "bowing_at_this_x_eV": 0.52, "end_members_gaps_in_this_structure_eV": {"InTaO4": 5.32, "ScTaO4": 5.84}, "mixing_energy_meV_per_atom": 1.0, "interaction_parameter_eV_per_shared_site": 0.068, "formation_energy_eV_per_atom": -3.395, "density_g_per_cm3": 7.03, "volume_Å3_per_atom": 11.69, "volume_above_vegards_law_percent": 0.0, "mean_nearest_neighbour_distances_Å": {"In–O": 2.16, "Sc–O": 2.12}}, "ground_state": {"method": "r²SCAN", "program": "our DFT code", "energy_above_hull_meV_per_atom": 1}, "repeats": [{"of": "a random alloy's supercell", "report": ["VASP and our DFT code each calculated the alloy's cell and its end members' again in r²SCAN, with the atoms held. The cell had fewer k-points than for its values, whose error the two codes share.", "VASP's mixing energy is 0.1 meV per atom lower, and its forces on the cell differ by up to 0.10 eV/Å.", "On those k-points the cell's gap is 4.63 eV in VASP, and 4.64 in our DFT code. HSE06 wasn't repeated."], "run_times": {"this_calculation": ["Our DFT code, r²SCAN single point with band energies (120 atoms, 1 k-point, bands at 1 k-point): 16 s on 16 vCPUs (AMD EPYC).", "Our DFT code, r²SCAN single point with band energies, 2 runs (12 atoms, bands at 1 k-point): 18 s (256 k-points) and 18 s (300 k-points) on 4 vCPUs (AMD EPYC)."]}}], "notes_on_the_results": {"notes": ["The bowing is of the gap at Γ, which is 5.79 eV in InTaO4 and 5.84 in ScTaO4.", "The structure is the supercell's average, in InTaO4's symmetry, and the atoms lie up to 0.05 Å from its sites. A learned potential took the relaxation's first steps, and DFT finished it.", "The formation energy is relative to hcp Sc (ferromagnetic in r²SCAN, unlike the real metal; the moments lower that metal by about 40 meV per Sc atom), tetragonal In, bcc Ta and O₂ molecules."], "on_the_method": {"known_error": "In our tests on 35 oxides of early transition metals to which it gave over 4 eV, HSE06's gap was always wider than the measured one, mostly an edge of absorption, by 1.0 eV on average."}}, "run_times": {"this_property": ["Our DFT code, r²SCAN single point, 3 runs (12 atoms): from 5 s (48 k-points) to 14 s (72 k-points, spin-polarised) on 4 vCPUs (Intel Xeon), summing to 30 s.", "Our DFT code, r²SCAN relaxation (12 atoms, 72 k-points, 6 steps): 8 s on 4 vCPUs (Intel Xeon).", "Our DFT code, r²SCAN single point with band energies (12 atoms, 72 k-points, bands at 149 k-points): 15 s on 16 vCPUs (Intel Xeon).", "Our DFT code, r²SCAN single point with band energies, 2 runs (12 atoms, 72 k-points): 6 s (bands at 20 k-points) and 7 s (bands at 21 k-points) on 4 vCPUs (Intel Xeon).", "Our DFT code, r²SCAN+SOC single point with band energies (12 atoms, 48 k-points, bands at 16 k-points): 6 s on 16 vCPUs (AMD EPYC).", "The learned potential PET-MAD, first guess at the structure, which DFT may not use (12 atoms): 13 s on 4 vCPUs (AMD EPYC).", "Our DFT code, r²SCAN single point, 5 runs (12 atoms): from 8 s (80 k-points) to 12 s (300 k-points) on 4 vCPUs (AMD EPYC), summing to 46 s.", "Our DFT code, r²SCAN relaxation, 3 runs (12 atoms): from 7 s (48 k-points, 2 steps) to 12 s (72 k-points, 6 steps) on 4 vCPUs (AMD EPYC), summing to 29 s.", "Our DFT code, r²SCAN relaxation (120 atoms, 2×2×2 k-mesh, 5 steps): 97 s on 16 vCPUs (Intel Xeon).", "Our DFT code, r²SCAN single point with band energies, 2 runs: 7 s (12 atoms, 72 k-points, bands at 147 k-points) and 40 s (120 atoms, 1 k-point, bands at 8 k-points) on 16 vCPUs (AMD EPYC).", "Our DFT code, r²SCAN single point with band energies, 4 runs (12 atoms): from 6 s (10 k-points, bands at 8 k-points) to 10 s (72 k-points, bands at 39 k-points) on 4 vCPUs (AMD EPYC), summing to 32 s.", "The learned potential PET-MAD, relaxations of the shaken end members, with the choice of their supercell (120 atoms): 55 s on 4 vCPUs (AMD EPYC).", "Our DFT code, HSE06 single point with band energies, 4 runs (12 atoms, bands at 8 k-points): from 11 s (40 k-points) to 18 s (10 k-points) on 16 vCPUs (AMD EPYC), summing to 57 s.", "icet and the learned potential PET-MAD, search for a special quasirandom structure, and its relaxation to start DFT from (120 atoms): 36 s on 4 vCPUs (AMD EPYC).", "Our DFT code, r²SCAN+SOC single point with band energies, 2 runs (12 atoms, 10 k-points, bands at 8 k-points): 12 s each on 4 vCPUs (AMD EPYC).", "Our DFT code, HSE06 single point with unfolded bands (120 atoms, 1 k-point, bands at 8 k-points): 52 min on 16 vCPUs (AMD EPYC).", "Together these used 15 vCPU-hours.", "Of these, the runs added for a random alloy's supercell (methods run: r²SCAN, a learned potential, HSE06, r²SCAN+SOC) used 15 vCPU-hours.", "A calculation may also rest on runs that weren't added for it.", "Its runs, timed or not, include those on its pure end members."]}}